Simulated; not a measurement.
{"formula": "Y3Ga5O12", "space_group": "Ia-3d", "property": "point defect", "of": {"defect": "Mg on Y's site"}, "method": {"name": "HSE06 supercell at one k-point, with the atoms held where r²SCAN left them after a search in PBEsol, and corrected for its size", "program": "VASP 6.6.1, with our DFT code for the band gap and the permittivities, and pydefect 0.10.1 for the correction", "known_error": "Only two deep acceptors' levels were checked, which were 0.06 and 0.13 eV deeper than measured; it binds localised holes less deeply than our study in r²SCAN, by up to 2 eV in the widest gaps."}, "notes": ["Charges from +1 to −1 were calculated, in a supercell of 80 atoms whose images lie 10.6 Å apart. There, at one mean-value k-point, away from Γ, VASP relaxed seven defect structures with PBEsol, and then, with r²SCAN, the best at each charge that the defect held. A relaxation stops, often at its first step in the second functional, once it is predicted to gain under 4 meV more in the first or 8 meV in the second, and that gain is counted. One that runs out of steps may have up to 50 meV left. The size correction (after Kumagai and Oba) uses a static permittivity of 12.5.", "This Mg has no valence electron left to give once the defect's charge is −1, so at +1 the further holes are on the host's atoms, some of which may have formed a new bond. Only the nearest neighbours are listed, so longer bonds may be left out.", "The remaining notes are on the crystal's structure and ground state.", "The gap in r²SCAN is typically 20 to 30% too narrow, by our tests."], "caution": "Some of these results are doubtful; see the notes after them.", "values": {"host_band_gap_eV": 5.35, "stable_charges": [1, 0, -1], "further_charges_may_be_stable": true, "transition_levels": [{"charges": "+1/0", "above_valence_band_eV": 0.17, "below_conduction_band_eV": 5.18}, {"charges": "0/-1", "above_valence_band_eV": 0.99, "below_conduction_band_eV": 4.36}]}, "structure": {"cell": {"a": 12.282}, "sites": [["Y", "24c", 0.125, 0, 0.25], ["Ga", "16a", 0, 0, 0], ["Ga", "24d", 0.375, 0, 0.25], ["O", "96h", 0.0276, 0.0552, 0.6499]], "relaxed_in": "r²SCAN", "starting_structure": "a measured one from the Crystallography Open Database"}, "ground_state": {"method": "r²SCAN", "program": "our DFT code", "energy_above_hull_meV_per_atom": 0, "magnetic_order": "none"}, "notes_on_the_results": {"notes": ["VASP then ran HSE06 on three of the defect's structures and on the perfect cell, with the atoms held. Those are the states that were stable in r²SCAN or might become so, and the hybrid hasn't tested any other charge. The valence-band top is the perfect cell's highest level, moved by r²SCAN's step from its k-point to the true top, and the gap of 5.3 eV is HSE06's by our DFT code.", "As the Fermi level rises through the gap, the defect's charge goes from +1 to 0, then −1. (+1/0) lies 0.17 eV above the valence-band top and 5.18 eV below the conduction-band bottom. (0/−1) lies 0.99 eV above the valence-band top and 4.36 eV below the conduction-band bottom.", "Counting from the valence-band top, the study from r²SCAN's energies, in the same gap, has (0/−1) at 1.45 eV. That study's energy at a charge of 0 isn't plain r²SCAN's, whose self-interaction tends to spread a carrier. The trapped hole's energy is taken from its orbital, as calculated in the same structure without that carrier.", "At a charge of −1, it has 8 O at 2.27 to 2.48 Å, where Y had 8 O at 2.34 to 2.44 Å. At a charge of 0, with one unpaired electron and 71% of the atoms' spin on one O, it has 5 O at 2.11 to 2.23 Å, where Y had 8 O at 2.34 to 2.44 Å (of which 3 O are now 2.79 to 2.90 Å away), and lies 0.4 Å off the site. At a charge of +1, it has 8 O at 2.06 to 2.61 Å, where Y had 8 O at 2.34 to 2.44 Å, and lies 0.3 Å off the site.", "With self-interaction taken out, the study in r²SCAN traps a hole 1.45 eV from the valence-band top, at a charge of 0. Methods can differ by half an eV or more on such a carrier, even on one structure.", "No starting structure put a second hole into the first one's distortion, so a state with two may lie lower than any here, which would deepen its level or add one.", "In the study in r²SCAN, the last hole at a charge of +1 is bound hardly more deeply, if at all, than one that traps itself in the perfect crystal, which gains 0.60 eV with its self-interaction avoided. So it may belong or pass to the host, and that charge may not be stable. HSE06 often makes so wide a gap too narrow, by a few tenths of an eV or, in the widest, by over 2 eV, so levels may lie further from one edge or both than is given, and one just inside the true gap may be missed."]}, "run_times": {"this_property": ["Our DFT code, r²SCAN single point (80 atoms, 3×3×3 k-mesh): 10 s on 16 vCPUs (AMD EPYC).", "Our DFT code, HSE06 single point (80 atoms, 2×2×2 k-mesh): 2.6 min on 32 vCPUs (AMD EPYC).", "Our DFT code, r²SCAN single point with band energies (80 atoms, 3×3×3 k-mesh, bands at 4 k-points): 16 s on 16 vCPUs (AMD EPYC).", "Our DFT code, r²SCAN DFPT Γ-point phonons, permittivity and Born charges with their ground state (80 atoms, 3×3×3 k-mesh, further k-points of its own for the field's response): 7.0 min on 16 vCPUs (AMD EPYC).", "pydefect, finite-size charge corrections, 15 runs: 2 to 4 s each on 4 vCPUs (AMD EPYC), summing to 36 s.", "Its runs, timed or not, include those on the perfect crystal, and the semilocal search for the defect's structures."]}}